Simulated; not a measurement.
{"formula": "Nb4In2CN", "space_group": "P-3m1", "property": "Bader charges", "method": {"name": "r²SCAN, with Bader's analysis of the density", "program": "our DFT code", "known_error": "In our tests on over 100 crystals, our DFT code's and VASP's mean charges of an element differed by 0.01 e in the median, and by about 0.3 e at most, in perchlorates, where our DFT code's match a calculation with all the electrons."}, "notes": ["Sites are numbered by element in the order of the structure's list, and are given only where an element's atoms differ by 0.05 e or more.", "A Bader charge is not an oxidation state: in a salt it's usually smaller, and in an alloy it also counts how the atoms share the space.", "Our own script averages the atoms' charges, and gives any maximum of the density on a bond between two like atoms of a non-metal or metalloid to those atoms.", "Electrons between the atoms, as in an electride, count as an atom's unless the density has a maximum there."], "structure": {"cell": {"a": 3.182, "c": 14.323}, "sites": [["Nb", "2d", "1/3", "2/3", 0.0832], ["Nb", "2d", "1/3", "2/3", 0.4197], ["In", "2d", "1/3", "2/3", 0.7484], ["C", "1a", 0, 0, 0], ["N", "1b", 0, 0, 0.5]], "relaxed_in": "r²SCAN", "starting_structure": "a calculated one from the Open Quantum Materials Database"}, "values": {"mean_charges_e": {"Nb": 1.18, "In": -0.52, "C": -1.89, "N": -1.77}, "charges_of_unlike_sites_e": {"Nb1": 1.22, "Nb2": 1.14}, "mean_basin_volumes_Å3": {"Nb": 14.6, "In": 22.8, "C": 11.4, "N": 10.1}}, "ground_state": {"method": "r²SCAN", "program": "our DFT code", "energy_above_hull_meV_per_atom": 61, "magnetic_order": "none"}, "run_times": {"this_property": ["Our DFT code, r²SCAN single point with Bader charges (8 atoms, 882 k-points): 20 s on 4 vCPUs (AMD EPYC)."]}}